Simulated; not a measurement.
{"formula": "ScMg2In", "space_group": "Amm2", "property": "relaxed structure and formation energy", "method": {"name": "r²SCAN", "program": "dft", "known_error": "On alloys and other crystals with few anions or none in our tests, it missed measured formation enthalpies by 0.05 eV per atom and volumes by 1.5% on average. Its competing phases and elements may have used any of our builds. Put on one zero, their energies agreed within 0.13 meV per atom in nine of ten, but about one magnetic run in fifty ended in another state."}, "notes": ["The hull is built from a list of measured and predicted phases of these elements, in the same method. Most of those were relaxed by a learned potential and then loosely by DFT, which in a few left the potential's cell as it was.", "In our tests the cohesive energies of 22 transition metals missed by 0.4 eV per atom on average, and a compound carries its elements' errors in proportion.", "The states at the Fermi level are averaged over about 0.1 eV.", "A label such as Sc1 counts that element's sites, in the structure's order.", "The formation energy is relative to hcp Sc (ferromagnetic in r²SCAN, unlike the real metal; the moments lower that metal by about 40 meV per Sc atom), hcp Mg and tetragonal In."], "values": {"formation_energy_eV_per_atom": -0.246, "energy_above_hull_meV_per_atom": 55, "cohesive_energy_eV_per_atom": 2.71, "band_gap_eV": 0.0, "states_at_fermi_level_per_eV_per_atom": 0.5, "unenhanced_sommerfeld_coefficient_mJ_per_K2_per_mol_of_atoms": 1.18, "density_g_per_cm3": 3.91, "volume_Å3_per_atom": 22.11, "magnetic_order": "none", "dimensions_of_bonding": 3, "is_polar": true, "nearest_neighbours_Å": {"Mg–Mg": 3.05, "Mg–In": 3.06, "Sc–In": 3.09, "Sc–Mg": 3.1}, "neighbours": {"Sc1": "4 In at 3.09 Å and 8 Mg at 3.11 to 3.36 Å [anticuboctahedron]", "Sc2": "8 Mg (4 at 3.10, 2 at 3.16 and 2 at 3.36 Å) and 4 In (2 at 3.11 and 2 at 3.17 Å) [anticuboctahedron]", "Mg1": "4 In at 3.06 Å, 4 Mg (2 at 3.10 and 2 at 3.18 Å) and 4 Sc (2 at 3.16 and 2 at 3.36 Å) [anticuboctahedron]", "Mg2": "4 Mg at 3.05 Å, 4 In (2 at 3.11 and 2 at 3.17 Å) and 4 Sc (2 at 3.18 and 2 at 3.36 Å) [anticuboctahedron]", "Mg3": "6 Mg at 3.05 to 3.51 Å, 4 Sc (2 at 3.10, 1 at 3.11 and 1 at 3.17 Å) and 2 In at 3.17 Å [anticuboctahedron]", "In": "6 Mg (2 at 3.06, 1 at 3.11 and 3 at 3.17 Å), 4 Sc (2 at 3.09, 1 at 3.11 and 1 at 3.17 Å) and 2 In at 3.24 and 3.47 Å [anticuboctahedron]"}, "lowest_mixture_of_other_formulas": [{"formula": "ScMgIn", "space_group": "P6_3/mmc", "share_of_atoms": 0.75, "formation_energy_eV_per_atom": -0.382, "structure_is_from": "Alexandria"}, {"formula": "Mg", "share_of_atoms": 0.25}], "energy_above_that_mixture_meV_per_atom": 40}, "structure": {"cell": {"a": 4.968, "b": 6.708, "c": 10.613}, "sites": [["Sc", "2a", 0, 0, 0], ["Sc", "2b", 0.5, 0, 0.2985], ["Mg", "2a", 0, 0, 0.4829], ["Mg", "2b", 0.5, 0, 0.8122], ["Mg", "4d", 0, 0.2383, 0.7417], ["In", "4e", 0.5, 0.2413, 0.5556]], "relaxed_in": "r²SCAN", "before_relaxation": {"source": "a calculated one from the Open Quantum Materials Database", "space_group": "Amm2", "cell": {"a": 5.021, "b": 6.542, "c": 10.84}, "sites": [["Sc", "2a", 0, 0, 0], ["Sc", "2b", 0.5, 0, 0.3171], ["Mg", "2a", 0, 0, 0.492], ["Mg", "2b", 0.5, 0, 0.8204], ["Mg", "4d", 0, 0.2451, 0.7474], ["In", "4e", 0.5, 0.2497, 0.5692]]}}, "notes_on_the_results": {"notes": ["DFT reaches this structure both by itself and after a learned potential has taken the relaxation's first steps. No distortion of lower symmetry was looked for, except any that an order of spins or orbitals brings, so the crystal may be unstable against one.", "The crystal lies 55 meV per atom above another structure of this formula, one from Alexandria in space group P4/mmm. That structure has a formation energy of −0.302 eV per atom and 22.0 Å³ per atom, and is listed with 4 atoms in its primitive cell. On its own mesh of k-points, that structure's gap is zero in r²SCAN.", "No lower state came from starting with parallel or opposed spins."]}, "run_times": {"relaxation_and_ground_state": ["The learned potential PET-MAD, first guess at the structure, which DFT may not use (8 atoms): 10 s on 4 vCPUs (AMD EPYC).", "r²SCAN single point, 8 runs (8 atoms): from 17 s (192 k-points, light settings) to 37 s (192 k-points, spin-polarised, light settings) on 4 vCPUs (Intel Xeon), summing to 3.6 min.", "r²SCAN single point, 4 runs (16 atoms, spin-polarised, light settings): from 13 s to 22 s (both of those: 96 k-points) on 16 vCPUs (Intel Xeon), summing to 71 s.", "r²SCAN relaxation, 2 runs (8 atoms, 216 k-points): 21 s (5 steps) and 26 s (7 steps) on 16 vCPUs (Intel Xeon).", "r²SCAN relaxation (8 atoms, 96 k-points, 7 steps): 29 s on 4 vCPUs (Intel Xeon).", "r²SCAN single point with band energies (8 atoms, 240 k-points, bands at 218 k-points): 16 s on 16 vCPUs (AMD EPYC).", "Together these used 53 vCPU-minutes."]}}